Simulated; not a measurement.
{"formula": "MgGa2O4", "space_group": "Imma", "property": "Seebeck coefficient against doping and temperature", "of": {"carriers": "holes"}, "method": {"name": "Boltzmann equation at a constant relaxation time, on HSE06's bands with spin–orbit coupling", "program": "The DFT code and BoltzTraP2 26.3.1", "known_error": "In our only tests with gaps over 1 eV in r²SCAN, on three oxides and TiCoSb, whose gaps reach 2.2 eV, it fell short of all 14 measured coefficients, typically by a third. Our tests had bands that were fitted to HSE06's levels at fewer k-points."}, "notes": ["Each mass is that of one parabolic band with as many holes and the same conductivity or Seebeck coefficient.", "The values without an axis are for grains of all orientations side by side.", "While one sign of carrier conducts, the coefficient depends on how the relaxation time changes with energy, and not on its length. The second set of values has scattering in proportion to the density of states, which in doped crystals missed measurements by more, nearly always falling short, and sometimes had the wrong sign.", "Doping only moves the Fermi level in the static crystal's bands, which is crude at 10²¹ per cm³. Phonon drag and polarons are left out, and whether the crystal can be so doped or so heated isn't calculated.", "The remaining notes are on the crystal's structure and ground state.", "The gap in r²SCAN is typically 20 to 30% too narrow, by our tests."], "caution": "Some of these results are doubtful; see the notes after them.", "values": {"net_doping_per_cm3": [1e+18, 1e+19, 1e+20, 1e+21], "seebeck_coefficient_microvolt_per_K": {"300 K": [670, 472, 280, 130], "600 K": [802, 603, 407, 224], "900 K": [873, 674, 476, 285]}, "seebeck_coefficient_with_scattering_by_density_of_states_microvolt_per_K": {"300 K": [599, 401, 207, 44], "600 K": [705, 507, 310, 127], "900 K": [780, 582, 385, 196]}, "seebeck_coefficient_by_axis_microvolt_per_K": {"a": {"300 K": [650, 452, 259, 101], "600 K": [769, 570, 374, 192], "900 K": [845, 646, 449, 259]}, "b": {"300 K": [781, 583, 389, 217], "600 K": [890, 692, 494, 296], "900 K": [933, 734, 536, 338]}, "c": {"300 K": [723, 526, 334, 174], "600 K": [839, 641, 444, 252], "900 K": [890, 691, 493, 297]}}, "conductivity_over_relaxation_time_1e18_per_ohm_m_s": {"300 K": [0.016, 0.16, 1.5, 13], "600 K": [0.011, 0.11, 1.0, 9.4], "900 K": [0.0079, 0.079, 0.79, 7.5]}, "conductivity_over_relaxation_time_by_axis_1e18_per_ohm_m_s": {"a": {"300 K": [0.037, 0.37, 3.5, 24], "600 K": [0.019, 0.19, 1.9, 16], "900 K": [0.013, 0.13, 1.3, 11]}, "b": {"300 K": [0.0022, 0.022, 0.23, 3.2], "600 K": [0.0035, 0.035, 0.35, 3.7], "900 K": [0.0037, 0.037, 0.37, 3.8]}, "c": {"300 K": [0.0088, 0.088, 0.89, 9.9], "600 K": [0.0087, 0.087, 0.87, 8.6], "900 K": [0.0075, 0.075, 0.75, 7.3]}}, "fermi_level_below_the_valence_band_top_eV": {"300 K": [-0.14, -0.08, -0.02, 0.07], "600 K": [-0.35, -0.23, -0.11, 0.02], "900 K": [-0.6, -0.42, -0.24, -0.05]}, "conductivity_mass_in_electron_masses": {"300 K": [1.8, 1.8, 1.8, 2.2], "600 K": [2.7, 2.7, 2.7, 3.0], "900 K": [3.5, 3.5, 3.6, 3.8]}, "seebeck_mass_in_electron_masses": {"300 K": [3.9, 3.9, 4.0, 5.0], "600 K": [5.4, 5.4, 5.5, 5.9], "900 K": [6.3, 6.3, 6.3, 6.5]}, "highest_power_factor_over_relaxation_time_1e10_W_per_m_K2_s": {"300 K": 21, "600 K": 47, "900 K": 61}, "doping_at_that_power_factor_per_cm3": {"300 K": 1e+21, "600 K": 1e+21, "900 K": 1e+21}, "seebeck_coefficient_at_that_power_factor_microvolt_per_K": {"300 K": 130, "600 K": 224, "900 K": 285}, "gap_of_these_bands_eV": 4.55}, "structure": {"cell": {"a": 5.814, "b": 5.898, "c": 8.241}, "sites": [["Mg", "4c", 0.25, 0.25, 0.25], ["Ga", "4a", 0, 0, 0], ["Ga", "4e", 0, 0.25, 0.6347], ["O", "8h", 0, 0.009, 0.2375], ["O", "8i", 0.2359, 0.25, 0.0003]], "relaxed_in": "r²SCAN", "starting_structure": "a calculated one from the Materials Project"}, "ground_state": {"method": "r²SCAN", "program": "dft", "energy_above_hull_meV_per_atom": 6, "magnetic_order": "none"}, "notes_on_the_results": {"notes": ["HSE06's levels were calculated at every k-point. A rough fit to them, from r²SCAN's bands, served only to choose the first of those k-points.", "The bands have a gap of 4.55 eV, against a gap of 3.45 eV in r²SCAN with spin–orbit coupling.", "Within 0.3 eV of their top, the valence bands have maxima at Γ (one valley), at Γ (one valley, 0.13 eV lower), at a point near k = (0.36, 0, 0) (2 valleys, 0.15 eV lower), at Γ (one valley, 0.21 eV lower) and further off at other points. Here k is in the reciprocal axes of the conventional cell. Valleys with a barrier of under 15 meV between them count as one. Where two bands cross, the interpolation can make the crossing look like a valley.", "The sums count the calculated bands' states within 1.2 eV of the band edges, with BoltzTraP2's limit on the Fermi function's argument (fd._FD_XMAX) set to 60. For the second set, our script finds the mean squared velocity at each energy in bins of 0.005 meV, on up to eight randomly shifted k-meshes.", "BoltzTraP2 interpolated the bands from 326 k-points that symmetry leaves distinct, and misses further points near the edges by about 2 meV. As a check, the sums were repeated with those further points in the interpolation, with other random shifts. That changes the given tables of Seebeck coefficients and conductivities by 1% or less, with a coefficient's size taken as at least 86 μV/K and at most 500.", "The highest power factor is sought among the dopings of 10¹⁷ to 10²¹ per cm³ that give the coefficient the carriers' own sign, and leave the Fermi level within 0.5 eV of the gap. At 300, 600 and 900 K it is still rising at one of those limits.", "The remaining notes are on the crystal's structure and ground state.", "The crystal lies 6 meV per atom above another structure of this formula, one from OQMD in space group P4_122."]}, "run_times": {"this_property": ["r²SCAN+SOC single point with band energies, 6 runs (14 atoms, 4×4×4 k-mesh): from 8 s (bands at 8 k-points) to 22 s (bands at 95 k-points) on 16 vCPUs (AMD EPYC), summing to 96 s.", "Gaussian-process model of a hybrid's correction to the bands, 4 runs: 2 s each on 4 vCPUs (AMD EPYC), summing to 8 s.", "HSE06+SOC single point with band energies, 3 runs (14 atoms, 3×3×3 k-mesh, light settings): from 52 s (bands at 18 k-points) to 58 s (bands at 12 k-points) on 16 vCPUs (AMD EPYC), summing to 2.8 min.", "HSE06+SOC single point with band energies, 5 runs (14 atoms, 3×3×3 k-mesh, light settings): from 82 s (bands at 24 k-points) to 8.9 min (bands at 108 k-points) on 16 vCPUs (Intel Xeon), summing to 24 min.", "BoltzTraP2, band interpolation and Boltzmann transport, 2 runs (14 atoms, 12 bands): 31 s (326 irreducible k-points) and 33 s (350 irreducible k-points) on 4 vCPUs (AMD EPYC).", "BoltzTraP2, band interpolation and search for valleys (14 atoms, 12 bands, 326 irreducible k-points): 4 s on 4 vCPUs (AMD EPYC).", "Together these used 7.7 vCPU-hours."]}}